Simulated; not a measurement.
{"formula": "CsTlNiBr4", "space_group": "P2_1/m", "property": "refractive index and optical absorption", "method": {"name": "r²SCAN+U+rVV10 by independent particles, moved to HSE06's gap, without excitons, local fields, phonons or spin–orbit coupling", "program": "dft", "known_error": "We have no test on magnets, and in our tests on 54 other crystals with direct gaps over 1.2 eV, it missed the refractive index measured below the gap by 3% on average."}, "notes": ["In a magnet one shift for all transitions is crude, and those within an ion's own shell, which colour many such crystals, are missing. If p, d or f levels of Tl form a band edge, spin–orbit coupling mixes them, which can brighten a weak or forbidden transition, though not one that parity forbids, and can shrink the spread between polarisations.", "The onsets share the error of HSE06's gap. In our tests on 44 magnetic insulators of 3d metals, HSE06 missed the measured gap, mostly an edge of absorption, by 0.7 eV on average, and was usually too wide.", "The remaining notes are on the crystal's structure and ground state.", "In our tests on five chlorides and bromides, the gap in r²SCAN with a U was up to 1.5 eV too narrow.", "r²SCAN+U+rVV10 can choose the wrong magnetic order, or give one to a crystal that really has none."], "structure": {"cell": {"a": 6.53, "b": 7.385, "c": 9.866, "beta": 102.27}, "sites": [["Cs", "2e", 0.2214, 0.25, 0.4146], ["Tl", "2e", 0.6541, 0.25, 0.9681], ["Ni", "2e", 0.1016, 0.25, 0.799], ["Br", "2e", 0.1795, 0.25, 0.0486], ["Br", "2e", 0.7782, 0.25, 0.6331], ["Br", "4f", 0.2921, -0.0065, 0.7427]], "relaxed_in": "r²SCAN+U+rVV10 (U = 2.4 eV on Ni)", "starting_structure": "a calculated one from the Alexandria database"}, "values": {"refractive_index_at_long_wavelengths": 1.93, "electronic_permittivity": 3.71, "refractive_index_at_589_nm": 1.99, "refractive_index_at_589_nm_by_polarisation": {"along b": 1.96, "at 34° from a": 1.97, "at 46° from c": 2.04}, "birefringence_at_long_wavelengths": 0.075, "birefringence_at_589_nm": 0.086, "abbe_number": 18, "onset_of_direct_absorption_at_1_per_μm_eV": 3.15, "onset_above_band_gap_eV": 0.23, "onset_of_direct_absorption_at_10_per_μm_eV": 5.2, "direct_absorption_at_589_nm_per_μm": 0, "efficiency_of_an_ideal_solar_cell_0.5_μm_thick_by_direct_absorption_percent": 3.1}, "ground_state": {"method": "r²SCAN+U+rVV10", "program": "dft", "energy_above_hull_meV_per_atom": 63, "magnetic_order": "antiferromagnetic"}, "notes_on_the_results": {"notes": ["Every transition is moved up by 0.77 eV, which makes the least direct gap 2.94 eV, as in HSE06. The band gap in HSE06 is 2.91 eV, and without phonons nothing is absorbed between the two.", "The transition across r²SCAN+U+rVV10's least direct gap is forbidden or nearly so: its Kane energy 2|p|²/m is under 0.01 eV. The first transition at that point whose mean Kane energy is 1 eV or more lies 2.35 eV higher.", "Some polarisation reaches 1 per μm at 3.12 eV, and at 3.22 eV all of them do, a spread of 0.10 eV. The first polarisation lies at 3° from a and the last at 36° from b, 87° apart.", "Up to 10 eV, the mean ε₂, smoothed by 0.1 eV, has peaks of 0.95 at 3.8 eV, 5.5 at 6.6 eV and 4.0 at 9.0 eV.", "Sunlight (AM1.5G) offers 2.4 mA/cm² above the band gap of 2.91 eV, of which a film 500 nm thick on a mirror, with no reflection at its front, absorbs 1.3. With only the radiative loss of a perfect absorber with that gap, a film's efficiency would be 3.1%."]}, "run_times": {"this_property": ["HSE06 single point with band energies (28 atoms, 9 k-points, bands at 7 k-points, spin-polarised): 88 s on 32 vCPUs (Intel Xeon).", "r²SCAN+U+rVV10 single point with independent-particle optics (28 atoms, 45 k-points, 315 bands, k·p interpolation between the k-points, spin-polarised): 5.5 min on 16 vCPUs (Intel Xeon).", "r²SCAN+U+rVV10 single point with independent-particle optics (28 atoms, 45 k-points, 1 k-point for the optics, 75 empty bands, spin-polarised): 3.4 min on 16 vCPUs (Intel Xeon).", "Together these used 3.2 vCPU-hours."]}}